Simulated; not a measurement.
{"fragment": "Al(CH3)F2", "formula": "AlCH3F2", "face": "Ni₂Al₃(10-11)", "about": "Part of a network of reactions for the thermal atomic layer deposition of Ni2Al3 on itself. The slab was cut from the crystal at rev-vdW-DF2's lattice (a = 4.023, c = 4.895 Å), and is 8.5 Å thick, with its lowest 56% of atoms held and Al outermost. In rev-vdW-DF2 it had the lowest surface energy of 27 endings of 9 low-index faces that aren't polar, each in its smallest cell, at chemical potentials midway between those of the film's equilibria with its two neighbouring solids. In rev-vdW-DF2's tests of this slab with Cl, CO and an adatom, a finer k-mesh than the energies' moved an energy of adsorption by up to 0.01 eV (0.9%), a wider cell (where the site was the same) by 0.01 eV (0.9%), and more held layers by 0.04 eV (2.9%), where the percentages are of those energies' mean size.", "method": "Plane-wave PAW DFT. rev-vdW-DF2 made the structures and vibrations, from starts that learned potentials proposed, and r²SCAN+rVV10, optB88-vdW and RPBE are single points on those structures. optB88-vdW is close kin to rev-vdW-DF2, so their agreement shows little, and RPBE has no dispersion, so it binds large fragments too weakly. A star marks what is adsorbed. Each fragment is alone in its cell on a clean face, where a film that grows is crowded and rough. Energies are electronic, with no zero-point energy unless they say so. The slab is Al60Ni30, with its lowest 50 atoms held, in a cell of 1.21 nm² by 27.5 Å, with a dipole correction. Its k-mesh is 2×2 shifted for structures and 3×3 for energies, which are extrapolated from a Gaussian smearing of 0.2 eV. Each energy had a search for lower electronic states. rev-vdW-DF2's also tested for a magnet, and the other methods have spin only where it found one. Free molecules and solids were relaxed in rev-vdW-DF2 too, in cells and meshes of their own, and each method has one cutoff for them and the slab. Atoms count as bonded within 1.22 times the sum of their covalent radii plus 0.1 Å, and hollows of different stacking aren't told apart. Wavenumbers are with the slab held still, so by the reduced mass the stretch of a bond to one of its atoms is too low, by up to about half where that atom is much the lighter.", "search": "The learned potential PET-MAD relaxed 112 starts, which were made by docking it at random sites. It then tried 64 changes to the lowest. Another learned potential relaxed 144 more starts. DFT relaxed 5 of the proposed structures.", "known_errors": ["Against 9 binding energies of H, O and small molecules on Ru, Rh and Ir, derived from measurements, the mean absolute error was 0.33 eV (29% of the mean size) in rev-vdW-DF2, 0.49 (43%) in r²SCAN+rVV10, 0.33 (29%) in optB88-vdW and 0.29 (25%) in RPBE. In rev-vdW-DF2, all of them were too strong. RPBE's error is mostly that of NH₃ and two alkanes, which it binds too weakly or not at all. In rev-vdW-DF2, 7 differences between them of over 0.2 eV (0.61 on average) were 25% off, and 100% had the right sign. So rev-vdW-DF2 missed our pass mark (0.2 eV and 25%, with differences under 50% off and 85% right in sign). Trends between faces are barely tested. No measured case had a halogen, a precursor or a large ligand, or was on Mo or a compound.", "In all 26 whole reactions that were checked against tabulated enthalpies (of metal halides, carbonyls and RuO₄), all four methods put the way from the gaseous precursor to the film too far uphill, by a mean 1.6 to 1.9 eV a molecule (47% to 57% of the mean size). Their spread doesn't show this error, and how it's shared among the steps is unknown.", "A random 75 early fragments were searched again, about three times as hard and from another seed. In rev-vdW-DF2 that found a state over 0.1 eV lower (3% of a mean formation energy) in 6 of them, by at most 0.8 eV. The larger ones among them had had about 50 to 65 starts on PET-MAD, where later ones have 112."], "first_starts_that_became_something_else_on_PET-MAD": {"Al(CH3)F* + F*": 2, "AlF2* + CH3*": 2}, "adsorption_energy_eV": {"reaction": "Al(CH3)F2(g) → Al(CH3)F2*", "rev-vdW-DF2": -2.33, "r²SCAN+rVV10": -2.58, "optB88-vdW": -2.43, "RPBE": -1.76, "range": "0.82 eV, 36% of their mean size (0.25 eV without RPBE)", "signs": "agree"}, "formation_energy_eV": {"reaction": "Al(solid) + CH4(g) + 2 HF(g) → Al(CH3)F2* + 1.5 H2(g)", "rev-vdW-DF2": -4.38, "r²SCAN+rVV10": -4.6, "optB88-vdW": -4.78, "RPBE": -3.64, "range": "1.14 eV, 26% of their mean size (0.40 eV without RPBE)", "signs": "agree"}, "desorption": {"about": "Whole, by detailed balance with an ideal gas, assuming that every collision sticks with no barrier, on 15 sites a nm². It may react sooner. The adsorbate's atoms vibrate harmonically on a rigid slab, with imaginary modes and those under 50 cm⁻¹ raised to that, which understates the entropy of what is loosely bound.", "°C": [200, 300, 400], "rev-vdW-DF2_zero_point_change_on_adsorbing_eV": 0.01, "free_energy_of_adsorption_at_10_Pa_eV": {"rev-vdW-DF2": [-0.99, -0.72, -0.46], "r²SCAN+rVV10": [-1.25, -0.98, -0.71], "optB88-vdW": [-1.1, -0.83, -0.57], "RPBE": [-0.42, -0.16, 0.11]}, "log10_rate_constant_per_s": {"rev-vdW-DF2": [-6.6, -2.5, 0.4], "r²SCAN+rVV10": [-9.3, -4.7, -1.5], "optB88-vdW": [-7.7, -3.4, -0.4], "RPBE": [-0.6, 2.5, 4.7], "range": [8.7, 7.2, 6.2], "range_without_RPBE": [2.7, 2.2, 1.9]}}, "in_rev-vdW-DF2": {"bonded": "Al to 1 Al; F to 1 Al (×2)", "bonds_to_the_slab_Å": {"Al1–Al(s)": [2.54], "F6–Al(s)": [1.87], "F7–Al(s)": [1.87]}, "own_bonds_Å": {"Al1–C2": 1.95, "C2–H3": 1.1, "C2–H4": 1.1, "C2–H5": 1.1, "Al1–F6": 1.88, "Al1–F7": 1.88}, "bader_charge_e": "not given, as its basins were doubtful", "work_function_eV": {"clean": 3.87, "with_it": 4.07}, "largest_move_of_a_slab_atom_Å": 0.3, "wavenumbers_cm-1": "75 84 101 124 127 164 180 231 337 366 381 411 636 656 660 1181 1399 1404 2930 3006 3014", "poses_and_their_eV_above_it_on_the_structures_mesh": [["Al to 1 Al; F to 1 Al (×2)", 0.0], ["Al to 2 Al; F to 1 Al (×2)", 0.12], ["Al to 3 Al; F to 1 Al (×2)", 0.21], ["Al to 4 Al; F to 1 Al (×2)", 0.35], ["Al to 4 Al and 1 Ni; F to 1 Al (×2)", 0.42]], "structure_Å": "Al1 0.00 0.00 2.37; C2 0.12 0.20 4.30; H3 -0.35 -0.65 4.82; H4 -0.38 1.12 4.65; H5 1.17 0.25 4.64; F6 -1.84 -0.13 1.99; F7 0.76 -1.68 1.99; Al(s) 0.58 0.97 0.08; Al(s) -2.30 -0.08 0.17; Al(s) 1.02 -2.06 0.17"}, "run_times": ["a search for a fragment's poses with the learned potential PET-MAD (97 atoms): 536 s on 16 vCPUs (AMD EPYC).", "relaxations with a learned potential, and not DFT (97 atoms): 37 s on one shared H100.", "rev-vdW-DF2 relaxation of a slab, 6 runs (90 to 97 atoms): 31 to 530 s each on 16 vCPUs (AMD EPYC, Intel Xeon).", "rev-vdW-DF2 single point on a slab, with a search for lower electronic states, 3 runs (90 to 97 atoms): 22 to 587 s each on 16 vCPUs (AMD EPYC, Intel Xeon).", "r²SCAN+rVV10 single point on a slab, with a search for lower electronic states, 2 runs (90 to 97 atoms): 163 to 209 s each on 16 vCPUs (AMD EPYC, Intel Xeon).", "optB88-vdW single point on a slab, with a search for lower electronic states, 2 runs (90 to 97 atoms): 123 to 132 s each on 16 vCPUs (Intel Xeon).", "RPBE single point on a slab, with a search for lower electronic states, 2 runs (90 to 97 atoms): 62 to 205 s each on 16 vCPUs (AMD EPYC, Intel Xeon).", "rev-vdW-DF2 force constants of an adsorbate by finite differences in the DFT code, 2 runs (97 atoms): 477 to 770 s each on 16 vCPUs (AMD EPYC, Intel Xeon)."]}